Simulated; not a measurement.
{"formula": "LaZrAsO", "space_group": "P4/nmm", "property": "optical response and colour of a metal", "method": {"name": "r²SCAN", "program": "dft", "known_error": "In our tests on 21 metals, its reflectance near 633 nm missed the measured one by 4 percentage points in the median, but by 19 to 28 in copper, TiN and AuAl₂, and in an earlier test by 38 in VN."}, "notes": ["The spectrum is that of independent particles, without local fields or spin–orbit coupling. The free electrons' damping isn't calculated, but taken as 0.1 eV. The transitions between bands are smeared by 0.1 eV, and their lifetimes, which would smooth peaks and dips, are left out.", "A reflectance is a flat surface's at normal incidence, and the colour is that of its mirror reflection in daylight. They and ε are means over polarisations. The film is free-standing and has that mean ε, and the sunlight is AM1.5G. The sphere is far smaller than the wavelength, and a value for a range is a mean over photon energy.", "r²SCAN misplaces the f levels of La, so the transitions from or to them are unreliable.", "The lowest plasmon is taken as the first energy at which ε₁ rises through zero with an ε₂ under 2, or under 5 if that zero is sharp. The strongest peak of energy loss can lie far higher."], "values": {"unscreened_plasma_energy_of_free_electrons_eV": 3.31, "least_unscreened_plasma_energy_over_polarisations_eV": 0.46, "polarisation_of_plasmon_and_onset": "across c", "lowest_plasmon_eV": 1.37, "interband_onset_eV": null, "width_of_clear_window_above_plasmon_eV": 0.34, "reflectance_percent": {"450 nm": 34, "550 nm": 30, "633 nm": 28, "650 nm": 27}, "permittivity_at_633_nm": {"ε1": 9.3, "ε2": 3.3}, "interband_ε2": {"0.5 eV": 19, "0.75 eV": 3.9, "1 eV": 0.59, "1.25 eV": 0.34, "1.5 eV": 0.35, "2 eV": 3.5, "3 eV": 8.6, "5 eV": 9.1}, "colour_CIELAB": {"L*": 62, "a*": -1, "b*": -5, "C*": 5}, "sunlight_absorbed_by_an_opaque_piece_percent": 63, "daylight_through_a_10_nm_film_percent": 54, "width_of_hyperbolic_range_eV": 1.0, "absorption_of_a_small_sphere_in_water_um2_per_um3": {"400 to 700 nm": 9.4, "700 to 1350 nm": 12}, "mean_interband_ε2_from_800_to_2500_nm": 3.0}, "structure": {"origin_choice": 2, "cell": {"a": 4.291, "c": 9.221}, "sites": [["La", "2c", 0.25, 0.25, 0.3791], ["Zr", "2a", 0.75, 0.25, 0], ["As", "2c", 0.25, 0.25, 0.8179], ["O", "2b", 0.75, 0.25, 0.5]], "relaxed_in": "r²SCAN", "starting_structure": "a calculated one from the Open Quantum Materials Database"}, "ground_state": {"method": "r²SCAN", "program": "dft", "energy_above_hull_meV_per_atom": 144, "magnetic_order": "none"}, "notes_on_the_results": {"notes": ["The free electrons' plasma energy is 3.31 eV (4.0 across c and 0.5 along c). The plasmon is given for light polarised across c, where the crystal conducts best. With the transitions between bands, the lowest plasmon lies at 1.37 eV, where that polarisation's ε₁ rises through zero and ε₂, with the free electrons' part, is 1.1. By axis, the lowest plasmons are: 1.37 eV across c and none under 8 eV along c.", "Up to 8 eV, the mean ε₂ of the transitions between bands has 5 peaks, of which the lowest in energy and the most prominent are 20 at 0.5 eV, 10 at 2.9 eV, 9.6 at 4.6 eV and 9.8 at 5.9 eV. For light polarised across c, the ε₂ of the transitions between bands is already over 1 at 0.3 eV, the lowest energy that is looked at, so no onset is given. But it falls under 1 higher up. Counting only energies below 5 eV, it stays there longest from 0.94 eV, and that stretch ends at 1.71 eV. It stays under 1 from the plasmon up to 1.71 eV, which is a clear window of 0.34 eV.", "At 633 nm, depending on the polarisation, it reflects 25% across c and 32% along c, a contrast of 7 points.", "Between 0.5 and 5 eV, a small sphere of it in water absorbs with its most prominent peak at 1.21 eV, where its cross-section for each volume is 62 μm² per μm³ and ε is −3.4 + 1.4i for the polarisation that absorbs most. The sphere's plasmon needs ε₁ near −3.5 and a small ε₂.", "From 0.3 eV, the lowest energy that is looked at, to 1.30 eV the crystal is hyperbolic: ε₁ is negative for one polarisation and positive for another, and in both larger in size than ε₂. The loss matters least at 0.92 eV, where ε is −14 + 3.2i across c and 5.8 + 1.2i along c. Its upper end is set by the negative ε₁, and just beyond it ε is −1.1 + 1.2i across c."]}, "run_times": {"this_property": ["r²SCAN single point with independent-particle optics (8 atoms, 384 k-points, 192-point k-mesh for the optics, 129 bands, k·p interpolation between the k-points): 65 s on 4 vCPUs (Intel Xeon)."]}}